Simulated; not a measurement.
{"formula": "Tl3TaSe4", "space_group": "I-43m", "property": "Seebeck coefficient against doping and temperature", "of": {"carriers": "electrons"}, "method": {"name": "Boltzmann equation at a constant relaxation time, on HSE06's bands with spin–orbit coupling, as our own script fitted them to its levels and r²SCAN's", "program": "The DFT code and BoltzTraP2 26.3.1", "known_error": "In our only tests with gaps over 1 eV in r²SCAN, on three oxides and TiCoSb, whose gaps reach 2.2 eV, it fell short of all 14 measured coefficients, typically by a third."}, "notes": ["BoltzTraP2 interpolated the bands from 122 k-points that symmetry leaves distinct, and misses further points near the edges by about 2 meV.", "Each mass is that of one parabolic band with as many electrons and the same conductivity or Seebeck coefficient.", "While one sign of carrier conducts, the coefficient depends on how the relaxation time changes with energy, and not on its length. The second set of values has scattering in proportion to the density of states, which in doped crystals missed measurements by more, nearly always falling short, and sometimes had the wrong sign.", "Doping only moves the Fermi level in the static crystal's bands, which is crude at 10²¹ per cm³. Phonon drag and polarons are left out, and whether the crystal can be so doped or so heated isn't calculated.", "The remaining notes are on the crystal's structure and ground state.", "The gap in r²SCAN+rVV10 is typically 20 to 30% too narrow, by our tests.", "With spin–orbit coupling a gap in r²SCAN+rVV10 is usually too narrow, so it needn't be nearer the real one than the gap without."], "caution": "Some of these results are doubtful; see the notes after them.", "structure": {"cell": {"a": 7.873}, "sites": [["Tl", "6b", 0, 0.5, 0.5], ["Ta", "2a", 0, 0, 0], ["Se", "8c", 0.176, 0.176, 0.176]], "relaxed_in": "r²SCAN+rVV10", "starting_structure": "a calculated one from the Materials Project"}, "values": {"net_doping_per_cm3": [1e+18, 1e+19, 1e+20, 1e+21], "seebeck_coefficient_microvolt_per_K": {"300 K": [-521, -325, -148, -79], "600 K": [-642, -444, -258, -121], "900 K": [-713, -515, -322, -149]}, "seebeck_coefficient_with_scattering_by_density_of_states_microvolt_per_K": {"300 K": [-462, -268, -100, -35], "600 K": [-558, -361, -175, -71], "900 K": [-626, -428, -238, -101]}, "conductivity_over_relaxation_time_1e18_per_ohm_m_s": {"300 K": [0.024, 0.24, 2.3, 22], "600 K": [0.023, 0.23, 2.2, 22], "900 K": [0.022, 0.22, 2.2, 22]}, "fermi_level_above_the_conduction_band_bottom_eV": {"300 K": [-0.09, -0.03, 0.05, 0.23], "600 K": [-0.24, -0.12, 0.01, 0.21], "900 K": [-0.42, -0.24, -0.06, 0.19]}, "conductivity_mass_in_electron_masses": {"300 K": [1.2, 1.2, 1.2, 1.3], "600 K": [1.2, 1.2, 1.3, 1.3], "900 K": [1.3, 1.3, 1.3, 1.3]}, "seebeck_mass_in_electron_masses": {"300 K": [1.2, 1.2, 1.3, 2.7], "600 K": [1.6, 1.6, 1.7, 2.3], "900 K": [1.8, 1.8, 1.9, 2.0]}, "highest_power_factor_over_relaxation_time_1e10_W_per_m_K2_s": {"300 K": 14, "600 K": 33, "900 K": 48}, "doping_at_that_power_factor_per_cm3": {"300 K": 1e+21, "600 K": 1e+21, "900 K": 1e+21}, "seebeck_coefficient_at_that_power_factor_microvolt_per_K": {"300 K": -79, "600 K": -121, "900 K": -152}, "with_a_coefficient_of_at_least_100_microvolt_per_K": {"highest_power_factor_over_relaxation_time_1e10_W_per_m_K2_s": {"300 K": 5.6}, "doping_at_that_power_factor_per_cm3": {"300 K": 3e+20}, "seebeck_coefficient_at_that_power_factor_microvolt_per_K": {"300 K": -100}}, "gap_of_these_bands_eV": 2.35}, "ground_state": {"method": "r²SCAN+rVV10", "program": "dft", "energy_above_hull_meV_per_atom": 0, "magnetic_order": "none"}, "notes_on_the_results": {"notes": ["The bands are r²SCAN's, corrected by a fit to HSE06's own levels at 34 k-points. Near the edges the fit misses a point that is left out of it by about 4 meV, on average.", "The bands have a gap of 2.35 eV, against a gap of 2.03 eV in r²SCAN with spin–orbit coupling.", "Within 0.3 eV of their bottom, the conduction bands have minima at H (one valley). Valleys with a barrier of under 15 meV between them count as one.", "The highest power factor is sought among the dopings of 10¹⁷ to 10²¹ per cm³ that give the coefficient the carriers' own sign, and leave the Fermi level within 0.5 eV of the gap. At 300 and 600 K it is still rising at one of those limits. At 300 K its coefficient is under 100 μV/K in size, so the carriers' own conduction of heat would leave a poor thermoelectric."]}, "run_times": {"this_property": ["r²SCAN single point, 2 runs (8 atoms): 7 s (32 k-points) and 12 s (6×6×6 k-mesh) on 4 vCPUs (AMD EPYC).", "r²SCAN single point with band energies, 2 runs (8 atoms, 32 k-points): 8 s (bands at 7 k-points) and 9 s (bands at 19 k-points) on 4 vCPUs (AMD EPYC).", "r²SCAN+SOC single point with band energies, 2 runs (8 atoms, 32 k-points): 18 s (bands at 4 k-points) and 25 s (bands at 16 k-points) on 4 vCPUs (AMD EPYC).", "r²SCAN+SOC single point with band energies, 2 runs (8 atoms, 32 k-points): 24 s (bands at 63 k-points) and 25 s (bands at 67 k-points) on 16 vCPUs (AMD EPYC).", "Gaussian-process model of a hybrid's correction to the bands, 3 runs: 2 s each on 4 vCPUs (AMD EPYC), summing to 6 s.", "HSE06+SOC single point with band energies, 2 runs (8 atoms, 3×3×3 k-mesh, light settings): 2.4 min (bands at 12 k-points) and 3.1 min (bands at 18 k-points) on 16 vCPUs (AMD EPYC).", "BoltzTraP2, band interpolation and Boltzmann transport (8 atoms, 18 bands, 122 irreducible k-points): 8 s on 4 vCPUs (AMD EPYC).", "BoltzTraP2, band interpolation and search for valleys (8 atoms, 18 bands, 122 irreducible k-points): 3 s on 4 vCPUs (AMD EPYC).", "Together these used 1.8 vCPU-hours."]}}